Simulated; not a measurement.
{"fragment": "AlBr2", "formula": "AlBr2", "face": "Al₃Ti(110)", "about": "Part of a network of reactions for the thermal atomic layer deposition of Al3Ti on itself. The slab was cut from the crystal at rev-vdW-DF2's lattice (a = 3.833, c = 8.610 Å), and is 8.1 Å thick, with its lowest 57% of atoms held and Al outermost. In rev-vdW-DF2 it had the lowest surface energy of 23 endings of 9 low-index faces that aren't polar, each in its smallest cell, at chemical potentials midway between those of the film's equilibria with its two neighbouring solids. In rev-vdW-DF2's tests of this slab with Cl, CO and an adatom, a finer k-mesh than the energies' moved an energy of adsorption by up to 0.03 eV (1.9%), a wider cell (where the site was the same) by 0.007 eV (0.5%), and more held layers by 0.07 eV (4.5%), where the percentages are of those energies' mean size.", "method": "Plane-wave PAW DFT. rev-vdW-DF2 made the structures and vibrations, from starts that learned potentials proposed, and r²SCAN+rVV10, optB88-vdW and RPBE are single points on those structures. optB88-vdW is close kin to rev-vdW-DF2, so their agreement shows little, and RPBE has no dispersion, so it binds large fragments too weakly. A star marks what is adsorbed. Each fragment is alone in its cell on a clean face, where a film that grows is crowded and rough. Energies are electronic, with no zero-point energy unless they say so. The slab is Al66Ti18, with its lowest 48 atoms held, in a cell of 1.40 nm² by 25 Å, with a dipole correction. Its k-mesh is 2×2 shifted for structures and 3×3 shifted for energies, which are extrapolated from a Gaussian smearing of 0.2 eV. Each energy had a search for lower electronic states. rev-vdW-DF2's also tested for a magnet, and the other methods have spin only where it found one. Free molecules and solids were relaxed in rev-vdW-DF2 too, in cells and meshes of their own, and each method has one cutoff for them and the slab. Atoms count as bonded within 1.22 times the sum of their covalent radii plus 0.1 Å, and hollows of different stacking aren't told apart. Wavenumbers are with the slab held still, so by the reduced mass the stretch of a bond to one of its atoms is too low, by up to about half where that atom is much the lighter.", "search": "The learned potential PET-MAD relaxed 112 starts, which were made by docking it at random sites. It then tried 64 changes to the lowest. Another learned potential relaxed 144 more starts. DFT relaxed 3 of the proposed structures.", "known_errors": ["Against 9 binding energies of H, O and small molecules on Ru, Rh and Ir, derived from measurements, the mean absolute error was 0.33 eV (29% of the mean size) in rev-vdW-DF2, 0.49 (43%) in r²SCAN+rVV10, 0.33 (29%) in optB88-vdW and 0.29 (25%) in RPBE. In rev-vdW-DF2, all of them were too strong. RPBE's error is mostly that of NH₃ and two alkanes, which it binds too weakly or not at all. In rev-vdW-DF2, 7 differences between them of over 0.2 eV (0.61 on average) were 25% off, and 100% had the right sign. So rev-vdW-DF2 missed our pass mark (0.2 eV and 25%, with differences under 50% off and 85% right in sign). Trends between faces are barely tested. No measured case had a halogen, a precursor or a large ligand, or was on Mo or a compound.", "In all 26 whole reactions that were checked against tabulated enthalpies (of metal halides, carbonyls and RuO₄), all four methods put the way from the gaseous precursor to the film too far uphill, by a mean 1.6 to 1.9 eV a molecule (47% to 57% of the mean size). Their spread doesn't show this error, and how it's shared among the steps is unknown.", "A random 75 early fragments were searched again, about three times as hard and from another seed. In rev-vdW-DF2 that found a state over 0.1 eV lower (3% of a mean formation energy) in 6 of them, by at most 0.8 eV. The larger ones among them had had about 50 to 65 starts on PET-MAD, where later ones have 112."], "first_starts_that_became_something_else_on_PET-MAD": {"AlBr* + Br*": 8}, "formation_energy_eV": {"reaction": "Al(solid) + 2 HBr(g) → AlBr2* + H2(g)", "rev-vdW-DF2": -3.6, "r²SCAN+rVV10": -3.73, "optB88-vdW": -3.75, "RPBE": -2.96, "range": "0.79 eV, 23% of their mean size (0.15 eV without RPBE)", "signs": "agree"}, "in_rev-vdW-DF2": {"bonded": "Al to 4 Al and 1 Ti; Br to 1 Al (×2)", "bonds_to_the_slab_Å": {"Al1–Ti(s)": [2.58], "Al1–Al(s)": [2.89, 2.89, 2.9, 2.9], "Br2–Al(s)": [2.8], "Br3–Al(s)": [2.8]}, "own_bonds_Å": {"Al1–Br2": 2.41, "Al1–Br3": 2.41}, "bader_charge_e": -0.73, "bader_charges_e": {"Al1": 0.84, "Br2": -0.79, "Br3": -0.79}, "work_function_eV": {"clean": 4.3, "with_it": 4.53}, "d_band_centre_of_the_bonded_atoms_when_clean_eV": 1.23, "largest_move_of_a_slab_atom_Å": 0.09, "wavenumbers_cm-1": "32 33 37 78 87 126 151 330 339", "structure_Å": "Al1 0.00 0.00 1.30; Br2 1.27 -1.46 2.74; Br3 -1.27 1.45 2.75; Ti(s) 0.00 0.00 -1.28; Al(s) -1.38 -2.16 -0.04; Al(s) 1.38 2.16 -0.04; Al(s) 1.42 -2.20 0.05; Al(s) -1.42 2.20 0.05"}, "run_times": ["a search for a fragment's poses with the learned potential PET-MAD (87 atoms): 289 s on 16 vCPUs (Intel Xeon).", "relaxations with a learned potential, and not DFT (87 atoms): 22 s on one shared H100.", "rev-vdW-DF2 relaxation of a slab, 4 runs (84 to 87 atoms): 22 to 92 s each on 16 vCPUs (AMD EPYC, Intel Xeon).", "rev-vdW-DF2 single point on a slab, with a search for lower electronic states, 3 runs (84 to 87 atoms): 16 to 228 s each on 16 vCPUs (AMD EPYC).", "r²SCAN+rVV10 single point on a slab, with a search for lower electronic states, 2 runs (84 to 87 atoms): 87 to 182 s each on 16 vCPUs (AMD EPYC, Intel Xeon).", "optB88-vdW single point on a slab, with a search for lower electronic states, 2 runs (84 to 87 atoms): 23 to 33 s each on 16 vCPUs (AMD EPYC).", "RPBE single point on a slab, with a search for lower electronic states, 2 runs (84 to 87 atoms): 21 to 72 s each on 16 vCPUs (AMD EPYC, Intel Xeon).", "rev-vdW-DF2 force constants of an adsorbate by finite differences in the DFT code (87 atoms): 151 s on 16 vCPUs (AMD EPYC)."]}